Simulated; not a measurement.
{"formula": "Ba4Ta3VO12", "space_group": "Im-3m", "property": "electric field gradients and quadrupole couplings", "method": {"name": "r²SCAN+U (U = 1 eV on V)", "program": "dft", "known_error": "In our tests on 74 crystals, none a known magnet or with a U, 83 quadrupole couplings lay typically 10% from the measured ones, but small ones can be far off, and in four salts with nearly degenerate d orbitals Fe's Mössbauer splittings were mostly 1.6 to 3 times too large."}, "notes": ["The gradients are for atoms at rest. Vzz is the tensor's principal value of largest size. A coupling is the size of eQVzz/h, for the isotope's tabulated quadrupole moment Q (Stone, IAEA, INDC(NDS)-0833, 2021). A site's number counts its element's sites in the structure's order.", "Spin–orbit coupling is left out, which can move the gradients at and beside Ta. In our tests it moved some heavy elements' by next to nothing, and Bi's in Bi₂Se₃ by over half.", "The gradients are those of the magnetic state, whose order, uneven filling of the orbitals or slight distortion can give a site a gradient or an asymmetry that the structure's symmetry forbids. Where it makes a site's atoms differ, the largest is given. An NQR line leaves out the hyperfine field of that order, which would split it.", "The remaining notes are on the crystal's structure and ground state.", "r²SCAN+U can choose the wrong magnetic order, or give one to a crystal that really has none."], "caution": "Some of these results are doubtful; see the notes after them.", "values": {"sites": {"Ba": {"Vzz_1e21_V_per_m2": -2.32, "asymmetry": 0.0, "isotope": "137Ba", "quadrupole_coupling_size_MHz": 13.2, "highest_NQR_line_MHz": 6.61}, "Ta": {"Vzz_1e21_V_per_m2": -30.3, "asymmetry": 0.0, "isotope": "181Ta", "quadrupole_coupling_size_MHz": 2325, "highest_NQR_line_MHz": 498}, "V": {"Vzz_1e21_V_per_m2": 0.0}, "O1": {"Vzz_1e21_V_per_m2": 2.52, "asymmetry": 0.0, "Vzz_axis": "along ⟨100⟩ (towards a neighbouring Ta)", "isotope": "17O", "quadrupole_coupling_size_MHz": 1.56, "highest_NQR_line_MHz": 0.469}, "O2": {"Vzz_1e21_V_per_m2": 0.26, "asymmetry": 0.0, "Vzz_axis": "along ⟨100⟩ (along its bonds to Ta and V)", "isotope": "17O", "quadrupole_coupling_size_MHz": 0.158, "highest_NQR_line_MHz": 0.048}}}, "structure": {"cell": {"a": 8.18}, "sites": [["Ba", "8c", 0.25, 0.25, 0.25], ["Ta", "6b", 0, 0.5, 0.5], ["V", "2a", 0, 0, 0], ["O", "12d", 0.25, 0, 0.5], ["O", "12e", 0.2597, 0, 0]], "relaxed_in": "r²SCAN+U (U = 1 eV on V)", "starting_structure": "a calculated one from the Alexandria database"}, "ground_state": {"method": "r²SCAN+U", "program": "dft", "energy_above_hull_meV_per_atom": 29, "magnetic_order": "ferromagnetic"}, "notes_on_the_results": {"notes": ["By Löwdin's projections, O1's p orbital along the axis of Vzz holds 1.62 electrons, and the two across it 1.68 each on average; O2's p orbital along the axis of Vzz holds 1.65 electrons, and the two across it 1.66 each on average. These counts move charge from anions to cations, so they compare only between sites with like neighbours, and to about 0.03 electron. In our tests an imbalance of under 0.2 electron followed the gradient poorly.", "At Ba and Ta, a coarser mesh of k-points may change the gradient by up to a quarter, or by 0.04 × 10²¹ V/m² where it is small.", "The remaining notes are on the crystal's structure and ground state.", "The V ions lie on a symmetry axis and, by a rough count from the net moment, may have their d level partly filled. Uniform strains that split it led to no clearly lower state, but no run started from a Jahn–Teller distortion that alternates from ion to ion. So r²SCAN+U could have missed a gap that needs such a distortion, or an order of the orbitals or charges.", "The electrons with a U may settle in several states, and this is the lowest that a search found in this cell.", "The ground state's Fermi level lies about 0.6 eV above a gap of about 0.4 eV, with 1 electron between them for every 20 atoms.", "The crystal comes out as a metal with its U, which suits insulators: a U favours moments, and an order of charges or orbitals that would open a gap can be missed."]}, "run_times": {"this_property": ["r²SCAN+U single point with electric field gradients, 2 runs (20 atoms, spin-polarised): 18 s (7×7×7 k-mesh) and 24 s (9×9×9 k-mesh) on 16 vCPUs (AMD EPYC).", "r²SCAN+U single point (20 atoms, 8×8×8 k-mesh, spin-polarised): 24 s on 16 vCPUs (AMD EPYC).", "Together these used 18 vCPU-minutes."]}}